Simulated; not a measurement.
{"formula": "Na2PaNpTe4", "space_group": "P2/m", "property": "plasma frequency and Fermi velocity", "method": {"name": "r²SCAN+rVV10", "program": "The DFT code and BoltzTraP2 26.3.1", "known_error": "In our tests on 28 metals, its plasma frequencies missed the measured ones by 13% in the median and were mostly too high, most of all in the magnets Fe and FeSn, at 1.7 and 2.6 times the measured."}, "notes": ["BoltzTraP2 interpolated the bands from 306 irreducible k-points. The sums over the Fermi surface are at 300 K, without spin–orbit coupling. The plasma frequency is Drude's, unscreened. All electrons are taken to have one mean free path λ, which isn't calculated. Correlations that make electrons heavier are left out.", "In reality an actinide's 5f bands are much changed by spin–orbit coupling and by correlation, which are left out, so these figures are only a rough guide wherever those bands reach the Fermi level.", "These are the figures of the magnetic order that is given, and can change much with that order.", "The remaining notes are on the crystal's structure and ground state.", "Few compounds of Pa have been made, so a missing competing phase is likelier than usual.", "A partly filled 5f shell has several states in r²SCAN, and a calculation can end in one that is up to 0.1 eV per atom above the lowest, with another gap and another ranking of the magnetic orders. In our tests, r²SCAN's volumes for metals with moments on uranium, plutonium or americium ran from 6% too small to 15% too large.", "The ground state's moments on protactinium and neptunium are the spins alone, without the orbital moments that spin–orbit coupling brings. The real moments on protactinium and neptunium, and their order, may be quite different, and in many such metals they vanish.", "DFT can miss strong correlation in the 5f bands of protactinium and neptunium, so the real states at the Fermi level may be quite different.", "r²SCAN+rVV10 can give a metal moments that are too large, or that the real one lacks, and can choose the wrong order."], "caution": "Some of these results are doubtful; see the notes after them.", "values": {"plasma_frequency_eV": 0.87, "rms_fermi_velocity_1e5_m_per_s": 1.86, "resistivity_times_mean_free_path_1e-16_ohm_m2": 129, "lowest_plasma_frequency_eV": 0.27, "highest_plasma_frequency_eV": 1.22, "resistivity_times_mean_free_path_along_best_axis_1e-16_ohm_m2": 72.4, "resistivity_times_mean_free_path_along_worst_axis_1e-16_ohm_m2": null}, "structure": {"cell": {"a": 7.737, "b": 4.39, "c": 7.941, "beta": 108.29}, "sites": [["Na", "1a", 0, 0, 0], ["Na", "1e", 0.5, 0.5, 0], ["Pa", "1f", 0, 0.5, 0.5], ["Np", "1g", 0.5, 0, 0.5], ["Te", "2m", 0.2466, 0, 0.7433], ["Te", "2n", 0.2489, 0.5, 0.2565]], "relaxed_in": "r²SCAN+rVV10", "starting_structure": "a calculated one from the Alexandria database"}, "ground_state": {"method": "r²SCAN+rVV10", "program": "dft", "energy_above_hull_meV_per_atom": 11, "magnetic_order": "antiferromagnetic", "kind_of_order_is_decided_in_this_method": false}, "notes_on_the_results": {"notes": ["The plasma frequency is 1.22 eV along a, 0.84 along b and 0.27 normal to the ab plane, with a root mean square of 0.87. On their own k-mesh, these sums have 0.26 states per eV and atom at the Fermi level.", "The resistivity times λ is 72.4 × 10⁻¹⁶ Ω m² along a, 115 along b and 1400 normal to the ab plane, with a harmonic mean of 129. A product of over 999 isn't given as a value, since it is only rough, and the k-mesh's noise can make it far too low.", "In this method it has few carriers, whose number rests on a slight overlap of the bands, so these figures are only rough.", "The remaining notes are on the crystal's structure and ground state.", "The magnetic order is undecided, since the lowest states are too close to rank with confidence.", "Spin–orbit coupling takes the ground state's density of states at the Fermi level from 0.29 to 0.35 per eV per atom."]}, "run_times": {"this_property": ["r²SCAN+rVV10 single point with band energies, 5 runs (16 atoms, 196 k-points, spin-polarised): from 9.0 min (bands at 46 k-points) to 26 min (bands at 124 k-points) on 16 vCPUs (Intel Xeon), summing to 83 min.", "BoltzTraP2, band interpolation and Boltzmann transport, 3 runs (16 atoms, 12 bands): from 2 s (46 irreducible k-points) to 4 s (124 irreducible k-points) on 4 vCPUs (AMD EPYC), summing to 9 s.", "Together these used 22 vCPU-hours."]}}